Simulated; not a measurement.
{"title": "Al in place of Ge, by its depth in Ge(111)-2×2 with adatoms", "sort": "surface segregation", "process": "epitaxy on Ge from the vapour, or its doping, pretreatment or contamination", "equation": "Al (deep) + Ge (shallow) → Al (shallow) + Ge (deep)", "surface": "Ge(111)-2×2 with adatoms: one adatom over a second-layer atom (the T4 site) and one rest atom in each 2×2 unit, as a model of the clean face's larger reconstruction. It is clean.", "series": [{"series": "surface segregation, as the dopant changes (crystal: Ge; face: (111)-2×2 with adatoms; cover: none)", "what_changes": "the dopant", "here": "Al"}, {"series": "surface segregation, as the crystal changes (dopant: Al; face: (111)-2×2 with adatoms; cover: none)", "what_changes": "the crystal", "here": "Ge"}, {"series": "surface segregation, as the face changes (dopant: Al; crystal: Ge; cover: none)", "what_changes": "the face", "here": "(111)-2×2 with adatoms"}], "method": {"slab": "The slab has 10 atomic layers, and was built at the bulk's r²SCAN+rVV10 lattice constants. Its lowest two layers are held, as is the underside's ending of H. The top's reconstruction and cover were chosen, and weren't tested against others. The dopant was relaxed from the lattice's sites. No other form, such as an interstitial, was searched for. For this record DFT relaxed all but the 36 held atoms of the slab's 135 (AlGe₁₂₂H₁₂), in a periodic cell of 13.86 by 13.86 Å at 60° (1.66 nm²) that is 30 Å high.", "dft": "Plane-wave PAW DFT in our DFT code, with a cutoff of 510 eV (around which the plane waves fade out), a 2×2 mesh of k-points shifted from Γ by 0.5 and 0.5 of a step, Gaussian smearing of 0.02 eV and a dipole correction. Structures were converged on r²SCAN+rVV10's own forces, to 0.03 eV/Å unless a doubt says otherwise, by our optimiser, in which a learned potential only chooses the next point. Each energy is then a single point with a search for lower electronic states, magnetic ones included. The values in HSE06-D3(BJ), rev-vdW-DF2 and RPBE are such single points on r²SCAN+rVV10's structures, and not those methods' own minima or saddles. RPBE has no dispersion term, so can put a state that dispersion binds, as it does a large adsorbed molecule, far too high.", "search": "Each slab was relaxed by DFT from the built lattice, with no search for rebuilt forms, so a lower form may exist.", "warnings": "The optimiser's points go through the program's interface for dynamics, which can warn of a trajectory's energy whenever the search jumps to an unrelated structure. A real change of electronic state at a given structure shows against its single point, and is then listed as a doubt."}, "known_errors": ["This sort of step missed our check against measurements. Against 6 measured segregation enthalpies on Si(001) and Ge(001), r²SCAN+rVV10 was off by 0.29 eV on average (53% of their mean size), and too low in 4. On the same structures the error was 0.30 eV (53%) in HSE06-D3(BJ), 0.26 eV (47%) in rev-vdW-DF2, 0.28 eV (51%) in RPBE. Of 9 differences over 0.3 eV between those cases, r²SCAN+rVV10 had the right sign in 8, and was off by 0.39 eV (72%) on average. The references are all one laboratory's, from growth that may not have reached equilibrium, and no compound was checked.", "On our structures, mostly of non-metals, VASP's single points repeated 133 of r²SCAN+rVV10's barriers to 0.008 eV on average (1% of their mean size), and 159 reaction energies to 0.012 eV (1%). A finer k-mesh moved such values by under 0.01 eV on average (under 1%), and by 0.17 eV at most.", "Segregation energies can depend more on the k-mesh than that average, where the dopant gives a carrier. A dopant can also give its carrier to the surface's own states, and its energy then needn't have levelled off by the deep reference's layer.", "Energies are electronic ones, extrapolated to no smearing, with no zero-point, thermal or entropy terms and no spin–orbit coupling. They hold for this slab and coverage, and the slab's size wasn't varied for this case."], "doubts": ["Some of these results are doubtful; see the notes after them."], "values": [{"quantity": "segregation energy to an adatom's place", "definition": "The neutral slab's energy with the Al atom there, less that with it in the sixth atomic layer, so it's negative where the shallower site is favoured. There is one Al atom to 166 Å² of the face, so neither state is the dilute bulk's. Where a layer has several such sites, the lowest counts. A state whose carrier was spread out was also relaxed from the structure and moments of one in which it's trapped.", "eV": {"r²SCAN+rVV10": -0.18, "HSE06-D3(BJ)": -0.22, "rev-vdW-DF2": -0.04, "RPBE": -0.06}, "agreement": "The slab's 3 methods with dispersion agree on the sign, and span 0.18 eV, or 100% of r²SCAN+rVV10's value. RPBE, without dispersion, has the same sign as r²SCAN+rVV10."}, {"quantity": "segregation energy to the top atomic layer (a site that bears an adatom)", "definition": "As for the value before, at this site.", "eV": {"r²SCAN+rVV10": -0.03, "HSE06-D3(BJ)": -0.11, "rev-vdW-DF2": 0.1, "RPBE": 0.09}, "agreement": "The slab's 3 methods with dispersion disagree on the sign, and span 0.21 eV."}, {"quantity": "segregation energy to the top atomic layer (a threefold site)", "definition": "As for the value before, at this site.", "eV": {"r²SCAN+rVV10": 0.34, "HSE06-D3(BJ)": 0.24, "rev-vdW-DF2": 0.67, "RPBE": 0.72}, "agreement": "The slab's 3 methods with dispersion agree on the sign, and span 0.43 eV, or 126% of r²SCAN+rVV10's value. RPBE, without dispersion, has the same sign as r²SCAN+rVV10."}, {"quantity": "segregation energy to the second atomic layer", "definition": "As for the value before, at this site.", "eV": {"r²SCAN+rVV10": -0.05, "HSE06-D3(BJ)": -0.23, "rev-vdW-DF2": 0.36, "RPBE": 0.37}, "agreement": "The slab's 3 methods with dispersion disagree on the sign, and span 0.59 eV. RPBE, without dispersion, has the opposite sign to r²SCAN+rVV10."}, {"quantity": "segregation energy to the third atomic layer", "definition": "As for the value before, at this site.", "eV": {"r²SCAN+rVV10": -0.12, "HSE06-D3(BJ)": -0.17, "rev-vdW-DF2": -0.09, "RPBE": -0.1}, "agreement": "The slab's 3 methods with dispersion agree on the sign, and span 0.08 eV, or 67% of r²SCAN+rVV10's value. RPBE, without dispersion, has the same sign as r²SCAN+rVV10."}], "notes": ["In HSE06-D3(BJ) the total moment of 4 of the states doesn't fit the number of electrons, since levels are partly filled over the k-points. A state with a gap may lie lower in that method."], "states": {"about": "All of these are r²SCAN+rVV10's, unless a key names another method. An atom's number is its place in the cell, and a bonded neighbour is any atom within about 1.3 times the sum of the covalent radii, which at a saddle can be a mere contact. Bader's charges are left out where their basins were doubtful, and on a slab with covalent bonds between like atoms, where their signs can mislead. Löwdin's are on another scale, and are too positive by the electrons that their orbitals miss, as their mean shows. Atoms' moments are Hirshfeld's. A slab's gap and edges are those of the whole thin slab at its k-points, surface states and underside included, so they aren't the material's own. Those points omit Γ, so they can overstate even the slab's gap, and serve only to compare states. The dipole is the whole cell's, and is positive where its positive end is on top.", "each": [{"state": "Al in an adatom's place", "formula": "AlGe₁₂₂H₁₂", "forms_relaxed_by_dft": 2, "bonded_neighbours_Å": {"Al134": "Ge6 2.58, Ge2 2.58, Ge4 2.58, Ge16 2.60"}, "loewdin_charges_e": {"Al134": 0.27, "mean of all atoms": 0.03}, "gap_eV": {"r²SCAN+rVV10": 0.0, "HSE06-D3(BJ)": 0.0}, "dipole_e_Å": -0.29, "positions_Å": "Ge2 9.29 0.10 21.45; Ge4 12.59 2.01 21.46; Ge6 9.29 3.91 21.46; Ge16 10.40 1.98 20.21; Al134 10.39 2.00 22.80"}, {"state": "Al in the top atomic layer (a site that bears an adatom)", "formula": "AlGe₁₂₂H₁₂", "forms_relaxed_by_dft": 2, "bonded_neighbours_Å": {"Al6": "Ge17 2.49, Ge20 2.49, Ge134 2.63, Ge16 2.65"}, "loewdin_charges_e": {"Al6": 0.24, "mean of all atoms": 0.03}, "gap_eV": {"r²SCAN+rVV10": 0.0, "HSE06-D3(BJ)": 0.0}, "dipole_e_Å": -0.33, "positions_Å": "Al6 9.31 3.88 21.27; Ge16 10.51 1.79 20.18; Ge17 6.87 3.85 20.78; Ge20 10.55 5.98 20.78; Ge134 10.40 1.99 22.76"}, {"state": "Al in the top atomic layer (a threefold site)", "formula": "AlGe₁₂₂H₁₂", "forms_relaxed_by_dft": 1, "bonded_neighbours_Å": {"Al3": "Ge14 2.44, Ge15 2.44, Ge17 2.44"}, "loewdin_charges_e": {"Al3": 0.13, "mean of all atoms": 0.03}, "moments_muB": {"cell": 1.0, "Al3": 0.5}, "gap_eV": {"r²SCAN+rVV10": 0.19, "HSE06-D3(BJ)": 0.33}, "band_edges_from_the_vacuum_eV": {"r²SCAN+rVV10": {"highest_filled": -4.39, "lowest_empty": -4.2}, "HSE06-D3(BJ)": {"highest_filled": -4.33, "lowest_empty": -4.0}}, "dipole_e_Å": -0.23, "positions_Å": "Al3 5.77 2.00 21.68; Ge14 6.91 0.04 20.79; Ge15 3.50 2.01 20.79; Ge17 6.90 3.98 20.79"}, {"state": "Al in the second atomic layer", "formula": "AlGe₁₂₂H₁₂", "forms_relaxed_by_dft": 2, "bonded_neighbours_Å": {"Al17": "Ge3 2.43, Ge7 2.48, Ge6 2.48, Ge29 2.54"}, "loewdin_charges_e": {"Al17": 0.16, "mean of all atoms": 0.03}, "moments_muB": {"cell": 1.0, "Ge3": 0.55}, "gap_eV": {"r²SCAN+rVV10": 0.53, "HSE06-D3(BJ)": 0.81}, "band_edges_from_the_vacuum_eV": {"r²SCAN+rVV10": {"highest_filled": -4.74, "lowest_empty": -4.21}, "HSE06-D3(BJ)": {"highest_filled": -4.8, "lowest_empty": -3.99}}, "dipole_e_Å": -0.22, "positions_Å": "Ge3 5.76 1.98 21.57; Ge6 9.35 3.91 21.38; Ge7 5.63 6.06 21.37; Al17 6.93 4.01 20.87; Ge29 6.93 4.01 18.33"}, {"state": "Al in the third atomic layer", "formula": "AlGe₁₂₂H₁₂", "forms_relaxed_by_dft": 3, "bonded_neighbours_Å": {"Al28": "Ge42 2.42, Ge40 2.42, Ge16 2.43, Ge38 2.44"}, "loewdin_charges_e": {"Al28": 0.18, "mean of all atoms": 0.03}, "gap_eV": {"r²SCAN+rVV10": 0.0, "HSE06-D3(BJ)": 0.0}, "dipole_e_Å": -0.31, "positions_Å": "Ge16 10.40 1.99 20.17; Al28 10.39 2.01 17.75; Ge38 11.59 -0.07 17.33; Ge40 8.00 2.00 17.33; Ge42 11.59 4.07 17.33"}, {"state": "Al in the sixth atomic layer", "formula": "AlGe₁₂₂H₁₂", "forms_relaxed_by_dft": 3, "bonded_neighbours_Å": {"Al66": "Ge78 2.45, Ge52 2.45, Ge54 2.45, Ge55 2.46"}, "loewdin_charges_e": {"Al66": 0.14, "mean of all atoms": 0.03}, "gap_eV": {"r²SCAN+rVV10": 0.0, "HSE06-D3(BJ)": 0.0}, "dipole_e_Å": -0.19, "positions_Å": "Ge52 8.05 2.00 14.87; Ge54 11.56 4.03 14.87; Ge55 8.08 6.00 14.96; Al66 9.23 4.01 14.10; Ge78 9.24 4.00 11.65"}]}, "notes_on_the_results": {"doubts": ["In the deep reference the dopant's carrier is spread out, while with the dopant in some shallower sites it's trapped on one other atom. Those values include that trapping, which a hybrid tends to favour."]}, "run_times": ["r²SCAN+rVV10 relaxation in our DFT code, with the learned potential PET-MAD choosing the steps, 13 runs (135 atoms): 389 to 1,485 s each on 32 vCPUs (AMD EPYC, Intel Xeon).", "r²SCAN+rVV10 single point in our DFT code, with a search for lower electronic states, 13 runs (135 atoms): 263 to 823 s each on 32 vCPUs (AMD EPYC, AMD EPYC 9755, Intel Xeon).", "rev-vdW-DF2 single point in our DFT code, with a search for lower electronic states, 6 runs (135 atoms): 200 to 272 s each on 32 vCPUs (AMD EPYC).", "RPBE single point in our DFT code, with a search for lower electronic states, 6 runs (135 atoms): 197 to 744 s each on 32 vCPUs (AMD EPYC, Intel Xeon).", "HSE06-D3(BJ) single point in our DFT code, with a search for lower electronic states, 6 runs (135 atoms): 910 to 2,031 s each on 60 vCPUs (AMD EPYC, Intel Xeon)."]}